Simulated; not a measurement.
{"formula": "CaPd4Zn2Ga", "space_group": "R-3m", "property": "relaxed structure and formation energy", "method": {"name": "r²SCAN", "program": "dft", "known_error": "On alloys and other crystals with few anions or none in our tests, it missed measured formation enthalpies by 0.05 eV per atom and volumes by 1.5% on average. Its competing phases and elements may have used any of our builds. Put on one zero, their energies agreed within 0.13 meV per atom in nine of ten, but about one magnetic run in fifty ended in another state."}, "notes": ["The hull is built from a list of measured and predicted phases of these elements, in the same method. Most of those were relaxed by a learned potential and then loosely by DFT, which in a few left the potential's cell as it was.", "In our tests the cohesive energies of 22 transition metals missed by 0.4 eV per atom on average, and a compound carries its elements' errors in proportion.", "The states at the Fermi level are averaged over about 0.1 eV.", "A label such as Pd1 counts that element's sites, in the structure's order.", "Our list of phases has no other structure of this formula, so none was compared."], "values": {"formation_energy_eV_per_atom": -0.596, "energy_above_hull_meV_per_atom": 109, "cohesive_energy_eV_per_atom": 3.63, "band_gap_eV": 0.0, "states_at_fermi_level_per_eV_per_atom": 0.44, "unenhanced_sommerfeld_coefficient_mJ_per_K2_per_mol_of_atoms": 1.03, "density_g_per_cm3": 8.33, "volume_Å3_per_atom": 16.59, "magnetic_order": "none", "dimensions_of_bonding": 3, "is_polar": false, "nearest_neighbours_Å": {"Pd–Ga": 2.44, "Pd–Zn": 2.55, "Ca–Pd": 3.0}, "neighbours": {"Ca": "8 Pd (6 at 3.00 and 2 at 3.23 Å) and 6 Zn at 3.34 Å", "Pd1": "3 Ga at 2.64 Å, 4 Zn (3 at 2.69 and 1 at 2.77 Å), 6 Pd (3 at 2.94 and 3 at 3.05 Å) and 1 Ca at 3.23 Å", "Pd2": "1 Ga at 2.44 Å, 3 Zn at 2.55 Å, 3 Pd at 2.94 Å and 3 Ca at 3.00 Å", "Zn": "7 Pd (3 at 2.55, 3 at 2.69 and 1 at 2.77 Å), 3 Ga at 3.13 Å and 3 Ca at 3.34 Å", "Ga": "8 Pd (2 at 2.44 and 6 at 2.64 Å) [cube]"}, "lowest_mixture_of_other_formulas": [{"formula": "PdZn", "space_group": "P4/mmm", "share_of_atoms": 0.438, "formation_energy_eV_per_atom": -0.596, "structure_is_from": "the Materials Project"}, {"formula": "CaPd3Ga2", "space_group": "Imma", "share_of_atoms": 0.375, "formation_energy_eV_per_atom": -0.818, "structure_is_from": "our own calculations"}, {"formula": "Ca2Pd3Zn", "space_group": "R-3m", "share_of_atoms": 0.188, "formation_energy_eV_per_atom": -0.733, "structure_is_from": "Alexandria"}], "energy_above_that_mixture_meV_per_atom": 109}, "structure": {"cell": {"a": 4.319, "c": 24.654}, "sites": [["Ca", "3a", 0, 0, 0], ["Pd", "6c", 0, 0, 0.1312], ["Pd", "6c", 0, 0, 0.4012], ["Zn", "6c", 0, 0, 0.2434], ["Ga", "3b", 0, 0, 0.5]], "relaxed_in": "r²SCAN", "before_relaxation": {"source": "a calculated one from the Alexandria database", "space_group": "R-3m", "cell": {"a": 4.445, "c": 23.175}, "sites": [["Ca", "3a", 0, 0, 0], ["Pd", "6c", 0, 0, 0.131], ["Pd", "6c", 0, 0, 0.3936], ["Zn", "6c", 0, 0, 0.2489], ["Ga", "3b", 0, 0, 0.5]]}}, "notes_on_the_results": {"notes": ["DFT reaches this structure both by itself and after a learned potential has taken the relaxation's first steps. No distortion of lower symmetry was looked for, except any that an order of spins or orbitals brings, so the crystal may be unstable against one.", "The formation energy is relative to fcc Ca, fcc Pd (ferromagnetic in r²SCAN, unlike the real metal; the moments lower that metal by about 10 meV per Pd atom), hcp Zn and α-Ga.", "No lower state came from starting with parallel spins."]}, "run_times": {"relaxation_and_ground_state": ["The learned potential PET-MAD, first guess at the structure, which DFT may not use (8 atoms): 17 s on 4 vCPUs (AMD EPYC).", "r²SCAN single point, 6 runs (8 atoms): from 8 s (256 k-points, light settings) to 13 s (256 k-points, spin-polarised, light settings) on 4 vCPUs (AMD EPYC), summing to 61 s.", "r²SCAN relaxation (8 atoms, 338 k-points, 5 steps): 8 s on 16 vCPUs (Intel Xeon).", "r²SCAN relaxation, 2 runs (8 atoms): 15 s (108 k-points, 10 steps) and 15 s (196 k-points, 4 steps) on 4 vCPUs (AMD EPYC).", "r²SCAN single point with band energies (8 atoms, 392 k-points, bands at 180 k-points): 9 s on 16 vCPUs (AMD EPYC).", "Together these used 12 vCPU-minutes."]}}